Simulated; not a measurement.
{"formula": "Ta3Mo2Pt", "space_group": "P4/mmm", "property": "relaxed structure and formation energy", "method": {"name": "r²SCAN", "program": "dft", "known_error": "On alloys and other crystals with few anions or none in our tests, it missed measured formation enthalpies by 0.05 eV per atom and volumes by 1.5% on average. Its competing phases and elements may have used any of our builds. Put on one zero, their energies agreed within 0.13 meV per atom in nine of ten, but about one magnetic run in fifty ended in another state."}, "notes": ["A learned potential took the relaxation's first steps, and DFT finished it. No distortion of lower symmetry was looked for, except any that an order of spins or orbitals brings, so the crystal may be unstable against one.", "The values with spin–orbit coupling rest on a further run, with no atom moved. All the others leave it out.", "The hull is built from a list of measured and predicted phases of these elements, in the same method. Most of those were relaxed by a learned potential and then loosely by DFT, which in a few left the potential's cell as it was.", "In our tests the cohesive energies of 22 transition metals missed by 0.4 eV per atom on average, and a compound carries its elements' errors in proportion.", "The states at the Fermi level are averaged over about 0.1 eV.", "A label such as Ta1 counts that element's sites, in the structure's order.", "The formation energy is relative to bcc Ta, bcc Mo and fcc Pt.", "Our list of phases has no other structure of this formula, so none was compared."], "values": {"formation_energy_eV_per_atom": -0.344, "energy_above_hull_meV_per_atom": 45, "cohesive_energy_eV_per_atom": 7.15, "band_gap_eV": 0.0, "states_at_fermi_level_per_eV_per_atom": 0.58, "unenhanced_sommerfeld_coefficient_mJ_per_K2_per_mol_of_atoms": 1.37, "density_g_per_cm3": 15.42, "volume_Å3_per_atom": 16.69, "magnetic_order": "none", "formation_energy_with_spin_orbit_eV_per_atom": -0.347, "band_gap_with_spin_orbit_eV": 0.0, "states_at_fermi_level_with_spin_orbit_per_eV_per_atom": 0.59, "dimensions_of_bonding": 3, "is_polar": false, "nearest_neighbours_Å": {"Ta–Mo": 2.73, "Ta–Pt": 2.82}, "neighbours": {"Ta1": "8 Mo at 2.81 Å and 6 Ta (2 at 3.10 and 4 at 3.25 Å)", "Ta2": "4 Mo at 2.73 Å, 4 Pt at 2.82 Å and 6 Ta (1 at 3.10, 4 at 3.25 and 1 at 3.28 Å)", "Mo": "8 Ta (4 at 2.73 and 4 at 2.81 Å), 1 Pt at 3.11 Å and 5 Mo (1 at 3.24 and 4 at 3.25 Å)", "Pt": "8 Ta at 2.82 Å, 2 Mo at 3.11 Å and 4 Pt at 3.25 Å"}, "lowest_mixture_of_other_formulas": [{"formula": "Ta6Mo5Pt", "space_group": "Immm", "share_of_atoms": 0.8, "formation_energy_eV_per_atom": -0.313, "structure_is_from": "Alexandria"}, {"formula": "TaPt", "space_group": "P4/mmm", "share_of_atoms": 0.2, "formation_energy_eV_per_atom": -0.69, "structure_is_by_analogy": true}], "energy_above_that_mixture_meV_per_atom": 45}, "structure": {"cell": {"a": 3.251, "c": 9.472}, "sites": [["Ta", "1a", 0, 0, 0], ["Ta", "2g", 0, 0, 0.3271], ["Mo", "2h", 0.5, 0.5, 0.1713], ["Pt", "1d", 0.5, 0.5, 0.5]], "relaxed_in": "r²SCAN", "before_relaxation": {"source": "a calculated one from the Alexandria database", "space_group": "P4/mmm", "cell": {"a": 3.271, "c": 9.5}, "sites": [["Ta", "1a", 0, 0, 0], ["Ta", "2g", 0, 0, 0.3272], ["Mo", "2h", 0.5, 0.5, 0.1712], ["Pt", "1d", 0.5, 0.5, 0.5]]}}, "notes_on_the_results": {"notes": ["No lower state came from starting with parallel or opposed spins."]}, "run_times": {"relaxation_and_ground_state": ["The learned potential PET-MAD, first guess at the structure, which DFT may not use (6 atoms): 15 s on 4 vCPUs (AMD EPYC).", "r²SCAN single point, 13 runs: from 5 s (6 atoms, 384 k-points, light settings) to 19 s (12 atoms, 192 k-points, spin-polarised, light settings) on 4 vCPUs (AMD EPYC), summing to 2.4 min.", "r²SCAN relaxation (6 atoms, 384 k-points, 5 steps): 12 s on 4 vCPUs (AMD EPYC).", "r²SCAN single point with band energies (6 atoms, 432 k-points, bands at 205 k-points): 13 s on 4 vCPUs (AMD EPYC).", "r²SCAN single point with density of states (6 atoms, 243 k-points, 1,944-point k-mesh for the density of states): 8 s on 4 vCPUs (AMD EPYC).", "r²SCAN+SOC single point with density of states (6 atoms, 243 k-points, 1,944-point k-mesh for the density of states): 12 s on 16 vCPUs (AMD EPYC).", "Together these used 16 vCPU-minutes."]}}